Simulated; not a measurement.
{"formula": "ScMg4Au5", "space_group": "P4/mmm", "property": "orbital make-up of the electronic states", "method": {"name": "r²SCAN, with Löwdin's projections of the states", "program": "our DFT code", "known_error": "In our tests on 61 crystals, our DFT code and VASP agreed within 0.05 eV on a centre and 1 point on a share nine times in ten, but another choice of orbitals often changes a share by 10 to 60% of itself, and typically moves a centre by 0.1 eV, or by 0.3 for an early metal's d and 0.7 for a metal's p."}, "notes": ["Our DFT code projects the states on free atoms' orbitals, made orthogonal by Löwdin's method, and our own script averages over energy, so counts and shares are approximate.", "A shell's centre is the mean energy of the middle 80% of its filled states, over all its element's atoms, and its marks are the means around their 10% and 90% points. Its count includes its share of the bonds, so a formally empty shell has one too.", "Energies are from the Fermi level, and states are counted down to −12 eV, or −17 for Sc 3d. A shell may have gaps between its marks, so its centre is a mean and needn't be a level. Weight in a distant band can pull a mark far out, and the centre too.", "Densities of states are of both spins, and are converged to about 5%, except beside narrow peaks and in dips. Those at the Fermi level are averaged over about 0.1 eV, so beside a steep edge they take in its tail.", "The d shell of Sc is wide enough to take in part of the neighbours' states, so its weight in the filled states and at the Fermi level can be too high.", "These states are calculated without spin–orbit coupling, which would split Au 5d."], "caution": "Some of these results are doubtful; see the notes after them.", "values": {"filled_shells": {"Sc 3d": {"electrons_per_atom": 2.0, "centre_eV": -2.54, "lower_mark_eV": -5.9, "upper_mark_eV": -0.2}, "Au 5d": {"electrons_per_atom": 9.8, "centre_eV": -5.08, "lower_mark_eV": -6.1, "upper_mark_eV": -3.9}}, "states_at_the_fermi_level_per_eV_per_atom": 0.35, "mean_states_per_eV_per_atom_in_ranges_from_the_fermi_level": {"−1.5 to 0 eV": 0.32, "−0.3 to 0 eV": 0.34, "0 to 0.3 eV": 0.34, "0 to 1.5 eV": 0.4}, "shares_at_the_fermi_level_percent": {"Sc 3d": 23, "Au 5d": 8, "the rest": 69}, "states_at_the_fermi_level_per_eV_per_atom_of_its_element": {"Sc 3d": 0.81, "Au 5d": 0.056}}, "structure": {"cell": {"a": 3.287, "c": 16.572}, "sites": [["Sc", "1a", 0, 0, 0], ["Mg", "2g", 0, 0, 0.2054], ["Mg", "2g", 0, 0, 0.4024], ["Au", "1d", 0.5, 0.5, 0.5], ["Au", "2h", 0.5, 0.5, 0.1038], ["Au", "2h", 0.5, 0.5, 0.3044]], "relaxed_in": "r²SCAN", "starting_structure": "a calculated one from the Alexandria database"}, "ground_state": {"method": "r²SCAN", "program": "our DFT code", "energy_above_hull_meV_per_atom": 11, "magnetic_order": "none"}, "notes_on_the_results": {"notes": ["Within 1.5 eV of the Fermi level the density of states, per eV and atom and averaged over about 0.1 eV, is highest (0.51) at +0.90 eV. Within 1.5 eV of the Fermi level it is lowest (0.26) at the lower end of that range.", "The rest of the states lies in shells that aren't named, such as most elements' outer s, or in no orbital, as between the atoms. At the Fermi level it is so large that the named shells are a poor description. Most metals' empty p shells aren't projected on, so their neighbours' counts and shares take in part of that weight."]}, "run_times": {"this_property": ["Our DFT code, r²SCAN single point with density of states (10 atoms, 363 k-points, 1,600-point k-mesh for the density of states): 15 s on 16 vCPUs (AMD EPYC)."]}}